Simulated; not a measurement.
{"formula": "Cu(NO3)2", "space_group": "Pmn2_1", "property": "infrared spectrum", "method": {"name": "r²SCAN, from the harmonic vibrations at Γ and the Born charges, with those charges from Berry phases, and with the electronic permittivity in HSE06", "program": "dft", "known_error": "In our tests of r²SCAN on 200 measured infrared and Raman lines of 41 crystals, half of the frequencies were within 1.6% and nine in ten within 7%, soft ones worst, but no intensity was compared with a measurement; none of those tests was on a magnet."}, "notes": ["In our tests HSE06's electronic permittivity was 5% below the measured one in MnO, and 7 to 25% below PBEsol+U's in four oxides.", "By symmetry, the optical modes are 25A2, seen in Raman spectra alone; and 28A1 + 24B1 + 28B2, seen in both Raman and infrared spectra.", "Only a few kinds of bond are examined in naming a mode's motion, so it may also stretch others.", "The lines are at their harmonic, transverse frequencies. Stability away from Γ wasn't calculated. Intensities are areas, averaged over directions and for a mole of the formula as it's written. A relative one has the largest as 100, and is null where symmetry forbids the line. Brackets give the direction of the field that is absorbed. Only the main shares of the kinetic energy are given.", "The remaining notes are on the crystal's structure and ground state.", "r²SCAN can choose the wrong magnetic order, or give one to a crystal that really has none."], "caution": "The crystal's structure or ground state is in some doubt; see the notes after the results.", "structure": {"cell": {"a": 11.124, "b": 5.077, "c": 8.361}, "sites": [["Cu", "4b", 0.249, 0.2259, 0], ["N", "2a", 0, 0.2296, 0.0412], ["N", "2a", 0, 0.7812, 0.4735], ["N", "4b", 0.2105, 0.23, 0.67], ["O", "2a", 0, 0.0483, 0.9463], ["O", "2a", 0, 0.6658, 0.6002], ["O", "4b", 0.0962, 0.332, 0.0951], ["O", "4b", 0.096, 0.8489, 0.401], ["O", "4b", 0.2015, 0.3799, 0.7896], ["O", "4b", 0.2118, 0.3202, 0.5339], ["O", "4b", 0.2182, 0.9838, 0.6949]], "relaxed_in": "r²SCAN", "starting_structure": "a calculated one from the Materials Project"}, "values": {"infrared_active_lines": 80, "strongest_line_cm-1": 1282, "its_intensity_km_per_mol": 1897, "total_intensity_km_per_mol": 5147, "highest_polar_longitudinal_frequency_cm-1": 1548, "lines": [{"frequency_cm-1": 37, "symmetry": "B1 (∥ a)", "relative_intensity": 0, "raman_active": true, "kinetic_energy": "O 46%, Cu 44%"}, {"frequency_cm-1": 41, "symmetry": "A2", "relative_intensity": null, "raman_active": true, "kinetic_energy": "O 50%, Cu 40%"}, {"frequency_cm-1": 51, "symmetry": "B2 (∥ b)", "relative_intensity": 0, "raman_active": true, "kinetic_energy": "O 93%", "motion": "turns NO₃ groups"}, {"frequency_cm-1": 54, "symmetry": "A1 (∥ c)", "relative_intensity": 0, "raman_active": true, "kinetic_energy": "O 62%, Cu 25%"}, {"frequency_cm-1": 58, "symmetry": "A2", "relative_intensity": null, "raman_active": true, "kinetic_energy": "O 48%, Cu 43%"}, {"frequency_cm-1": 60, "symmetry": "B2 (∥ b)", "relative_intensity": 0, "raman_active": true, "kinetic_energy": "O 76%", "motion": "shifts NO₃ groups"}, {"frequency_cm-1": 61, "symmetry": "A1 (∥ c)", "relative_intensity": 0, "raman_active": true, "kinetic_energy": "O 81%"}, {"frequency_cm-1": 73, "symmetry": "A1 (∥ c)", "relative_intensity": 0, "raman_active": true, "kinetic_energy": "O 89%", "motion": "turns NO₃ groups"}, {"frequency_cm-1": 80, "symmetry": "A2", "relative_intensity": null, "raman_active": true, "kinetic_energy": "Cu 62%, O 34%"}, {"frequency_cm-1": 91, "symmetry": "A1 (∥ c)", "relative_intensity": 0, "raman_active": true, "kinetic_energy": "O 84%"}, {"frequency_cm-1": 98, "symmetry": "B2 (∥ b)", "relative_intensity": 0, "raman_active": true, "kinetic_energy": "O 87%", "motion": "turns NO₃ groups"}, {"frequency_cm-1": 100, "symmetry": "B2 (∥ b)", "relative_intensity": 0, "raman_active": true, "kinetic_energy": "O 71%, Cu 16%", "motion": "shifts NO₃ groups"}, {"frequency_cm-1": 104, "symmetry": "B1 (∥ a)", "relative_intensity": 0, "raman_active": true, "kinetic_energy": "O 55%, Cu 42%"}, {"frequency_cm-1": 112, "symmetry": "A2", "relative_intensity": null, "raman_active": true, "kinetic_energy": "O 84%", "motion": "shifts NO₃ groups"}, {"frequency_cm-1": 116, "symmetry": "A1 (∥ c)", "relative_intensity": 0, "raman_active": true, "kinetic_energy": "O 79%, N 21%", "motion": "shifts NO₃ groups"}, {"frequency_cm-1": 118, "symmetry": "B1 (∥ a)", "relative_intensity": 0, "raman_active": true, "kinetic_energy": "O 82%", "motion": "turns NO₃ groups"}, {"frequency_cm-1": 121, "symmetry": "A2", "relative_intensity": null, "raman_active": true, "kinetic_energy": "O 79%", "motion": "turns NO₃ groups"}, {"frequency_cm-1": 129, "symmetry": "B2 (∥ b)", "relative_intensity": 0, "raman_active": true, "kinetic_energy": "O 75%, N 18%", "motion": "shifts NO₃ groups"}, {"frequency_cm-1": 134, "symmetry": "B2 (∥ b)", "relative_intensity": 0, "raman_active": true, "kinetic_energy": "O 79%, N 17%", "motion": "shifts NO₃ groups"}, {"frequency_cm-1": 138, "symmetry": "B1 (∥ a)", "relative_intensity": 0, "raman_active": true, "kinetic_energy": "O 89%", "motion": "turns NO₃ groups"}, {"frequency_cm-1": 139, "symmetry": "A1 (∥ c)", "relative_intensity": 0, "raman_active": true, "kinetic_energy": "O 62%, Cu 27%"}, {"frequency_cm-1": 143, "symmetry": "A1 (∥ c)", "relative_intensity": 0, "raman_active": true, "kinetic_energy": "O 58%, Cu 30%"}, {"frequency_cm-1": 146, "symmetry": "B2 (∥ b)", "relative_intensity": 0, "raman_active": true, "kinetic_energy": "O 71%, N 18%", "motion": "shifts NO₃ groups"}, {"frequency_cm-1": 148, "symmetry": "A2", "relative_intensity": null, "raman_active": true, "kinetic_energy": "O 71%, Cu 15%", "motion": "shifts NO₃ groups"}, {"frequency_cm-1": 152, "symmetry": "A1 (∥ c)", "relative_intensity": 0, "raman_active": true, "kinetic_energy": "O 73%", "motion": "shifts NO₃ groups"}, {"frequency_cm-1": 152, "symmetry": "B1 (∥ a)", "relative_intensity": 0, "raman_active": true, "kinetic_energy": "O 70%, Cu 22%"}, {"frequency_cm-1": 154, "symmetry": "A2", "relative_intensity": null, "raman_active": true, "kinetic_energy": "O 89%"}, {"frequency_cm-1": 159, "symmetry": "B2 (∥ b)", "relative_intensity": 3, "raman_active": true, "kinetic_energy": "Cu 52%, O 39%"}, {"frequency_cm-1": 164, "symmetry": "B1 (∥ a)", "relative_intensity": 0, "raman_active": true, "kinetic_energy": "O 63%, Cu 29%"}, {"frequency_cm-1": 182, "symmetry": "B2 (∥ b)", "relative_intensity": 0, "raman_active": true, "kinetic_energy": "O 67%, Cu 25%"}, {"frequency_cm-1": 188, "symmetry": "A1 (∥ c)", "relative_intensity": 0, "raman_active": true, "kinetic_energy": "O 71%, N 17%", "motion": "shifts NO₃ groups"}, {"frequency_cm-1": 192, "symmetry": "B1 (∥ a)", "relative_intensity": 0, "raman_active": true, "kinetic_energy": "O 80%", "motion": "shifts NO₃ groups"}, {"frequency_cm-1": 195, "symmetry": "A2", "relative_intensity": null, "raman_active": true, "kinetic_energy": "O 77%, Cu 16%"}, {"frequency_cm-1": 200, "symmetry": "B2 (∥ b)", "relative_intensity": 0, "raman_active": true, "kinetic_energy": "O 90%", "motion": "turns NO₃ groups"}, {"frequency_cm-1": 203, "symmetry": "B1 (∥ a)", "relative_intensity": 1, "raman_active": true, "kinetic_energy": "O 78%, Cu 18%", "motion": "turns NO₃ groups"}, {"frequency_cm-1": 207, "symmetry": "A1 (∥ c)", "relative_intensity": 0, "raman_active": true, "kinetic_energy": "O 87%", "motion": "turns NO₃ groups"}, {"frequency_cm-1": 212, "symmetry": "A1 (∥ c)", "relative_intensity": 0, "raman_active": true, "kinetic_energy": "O 87%", "motion": "turns NO₃ groups"}, {"frequency_cm-1": 220, "symmetry": "B1 (∥ a)", "relative_intensity": 0, "raman_active": true, "kinetic_energy": "O 80%, N 15%", "motion": "shifts NO₃ groups"}, {"frequency_cm-1": 220, "symmetry": "A2", "relative_intensity": null, "raman_active": true, "kinetic_energy": "O 86%", "motion": "turns NO₃ groups"}, {"frequency_cm-1": 221, "symmetry": "B2 (∥ b)", "relative_intensity": 0, "raman_active": true, "kinetic_energy": "O 83%", "motion": "turns NO₃ groups"}, {"frequency_cm-1": 224, "symmetry": "A2", "relative_intensity": null, "raman_active": true, "kinetic_energy": "O 91%", "motion": "turns NO₃ groups"}, {"frequency_cm-1": 234, "symmetry": "B1 (∥ a)", "relative_intensity": 0, "raman_active": true, "kinetic_energy": "O 95%", "motion": "turns NO₃ groups"}, {"frequency_cm-1": 236, "symmetry": "A2", "relative_intensity": null, "raman_active": true, "kinetic_energy": "O 94%", "motion": "turns NO₃ groups"}, {"frequency_cm-1": 245, "symmetry": "B1 (∥ a)", "relative_intensity": 0, "raman_active": true, "kinetic_energy": "O 89%", "motion": "turns NO₃ groups"}, {"frequency_cm-1": 247, "symmetry": "B2 (∥ b)", "relative_intensity": 0, "raman_active": true, "kinetic_energy": "O 80%, N 19%", "motion": "shifts NO₃ groups"}, {"frequency_cm-1": 275, "symmetry": "A1 (∥ c)", "relative_intensity": 0, "raman_active": true, "kinetic_energy": "Cu 65%, O 31%"}, {"frequency_cm-1": 280, "symmetry": "A2", "relative_intensity": null, "raman_active": true, "kinetic_energy": "O 67%, Cu 28%", "motion": "stretches Cu–O"}, {"frequency_cm-1": 286, "symmetry": "B2 (∥ b)", "relative_intensity": 0, "raman_active": true, "kinetic_energy": "Cu 78%, O 16%"}, {"frequency_cm-1": 286, "symmetry": "A1 (∥ c)", "relative_intensity": 4, "raman_active": true, "kinetic_energy": "Cu 49%, O 44%", "motion": "stretches Cu–O"}, {"frequency_cm-1": 301, "symmetry": "A2", "relative_intensity": null, "raman_active": true, "kinetic_energy": "O 65%, Cu 27%", "motion": "stretches Cu–O"}, {"frequency_cm-1": 314, "symmetry": "A1 (∥ c)", "relative_intensity": 1, "raman_active": true, "kinetic_energy": "O 79%, Cu 16%", "motion": "turns NO₃ groups"}, {"frequency_cm-1": 353, "symmetry": "B1 (∥ a)", "relative_intensity": 0, "raman_active": true, "kinetic_energy": "O 87%", "motion": "stretches Cu–O"}, {"frequency_cm-1": 356, "symmetry": "B1 (∥ a)", "relative_intensity": 0, "raman_active": true, "kinetic_energy": "O 61%, Cu 35%", "motion": "stretches Cu–O"}, {"frequency_cm-1": 358, "symmetry": "B2 (∥ b)", "relative_intensity": 1, "raman_active": true, "kinetic_energy": "O 58%, Cu 38%", "motion": "stretches Cu–O"}, {"frequency_cm-1": 363, "symmetry": "A2", "relative_intensity": null, "raman_active": true, "kinetic_energy": "O 91%", "motion": "turns NO₃ groups"}, {"frequency_cm-1": 416, "symmetry": "A2", "relative_intensity": null, "raman_active": true, "kinetic_energy": "O 63%, Cu 32%", "motion": "stretches Cu–O"}, {"frequency_cm-1": 418, "symmetry": "B1 (∥ a)", "relative_intensity": 10, "raman_active": true, "kinetic_energy": "O 64%, Cu 32%", "motion": "stretches Cu–O"}, {"frequency_cm-1": 723, "symmetry": "A2", "relative_intensity": null, "raman_active": true, "kinetic_energy": "O 94%", "motion": "bends NO₃ groups"}, {"frequency_cm-1": 723, "symmetry": "B1 (∥ a)", "relative_intensity": 0, "raman_active": true, "kinetic_energy": "O 94%", "motion": "bends NO₃ groups"}, {"frequency_cm-1": 731, "symmetry": "A2", "relative_intensity": null, "raman_active": true, "kinetic_energy": "O 94%", "motion": "bends NO₃ groups"}, {"frequency_cm-1": 732, "symmetry": "B1 (∥ a)", "relative_intensity": 0, "raman_active": true, "kinetic_energy": "O 94%", "motion": "bends NO₃ groups"}, {"frequency_cm-1": 746, "symmetry": "B2 (∥ b)", "relative_intensity": 0, "raman_active": true, "kinetic_energy": "O 94%", "motion": "bends NO₃ groups"}, {"frequency_cm-1": 747, "symmetry": "A1 (∥ c)", "relative_intensity": 0, "raman_active": true, "kinetic_energy": "O 94%", "motion": "bends NO₃ groups"}, {"frequency_cm-1": 748, "symmetry": "B1 (∥ a)", "relative_intensity": 0, "raman_active": true, "kinetic_energy": "O 94%", "motion": "bends NO₃ groups"}, {"frequency_cm-1": 749, "symmetry": "A2", "relative_intensity": null, "raman_active": true, "kinetic_energy": "O 94%", "motion": "bends NO₃ groups"}, {"frequency_cm-1": 762, "symmetry": "A1 (∥ c)", "relative_intensity": 0, "raman_active": true, "kinetic_energy": "O 90%", "motion": "bends NO₃ groups"}, {"frequency_cm-1": 764, "symmetry": "A2", "relative_intensity": null, "raman_active": true, "kinetic_energy": "O 91%", "motion": "bends NO₃ groups"}, {"frequency_cm-1": 764, "symmetry": "B2 (∥ b)", "relative_intensity": 0, "raman_active": true, "kinetic_energy": "O 92%", "motion": "bends NO₃ groups"}, {"frequency_cm-1": 769, "symmetry": "B1 (∥ a)", "relative_intensity": 0, "raman_active": true, "kinetic_energy": "O 92%", "motion": "bends NO₃ groups"}, {"frequency_cm-1": 771, "symmetry": "A1 (∥ c)", "relative_intensity": 0, "raman_active": true, "kinetic_energy": "O 81%, N 19%", "motion": "bends NO₃ groups"}, {"frequency_cm-1": 776, "symmetry": "B2 (∥ b)", "relative_intensity": 0, "raman_active": true, "kinetic_energy": "O 82%, N 17%", "motion": "bends NO₃ groups"}, {"frequency_cm-1": 781, "symmetry": "B2 (∥ b)", "relative_intensity": 0, "raman_active": true, "kinetic_energy": "N 52%, O 48%", "motion": "bends NO₃ groups"}, {"frequency_cm-1": 782, "symmetry": "A1 (∥ c)", "relative_intensity": 0, "raman_active": true, "kinetic_energy": "N 52%, O 47%", "motion": "bends NO₃ groups"}, {"frequency_cm-1": 787, "symmetry": "B2 (∥ b)", "relative_intensity": 0, "raman_active": true, "kinetic_energy": "N 66%, O 34%", "motion": "bends NO₃ groups"}, {"frequency_cm-1": 789, "symmetry": "A1 (∥ c)", "relative_intensity": 0, "raman_active": true, "kinetic_energy": "N 60%, O 40%", "motion": "bends NO₃ groups"}, {"frequency_cm-1": 789, "symmetry": "B1 (∥ a)", "relative_intensity": 1, "raman_active": true, "kinetic_energy": "N 74%, O 26%", "motion": "bends NO₃ groups"}, {"frequency_cm-1": 790, "symmetry": "A2", "relative_intensity": null, "raman_active": true, "kinetic_energy": "N 73%, O 27%", "motion": "bends NO₃ groups"}, {"frequency_cm-1": 793, "symmetry": "A1 (∥ c)", "relative_intensity": 0, "raman_active": true, "kinetic_energy": "N 70%, O 30%", "motion": "bends NO₃ groups"}, {"frequency_cm-1": 793, "symmetry": "B2 (∥ b)", "relative_intensity": 0, "raman_active": true, "kinetic_energy": "N 68%, O 31%", "motion": "bends NO₃ groups"}, {"frequency_cm-1": 794, "symmetry": "A1 (∥ c)", "relative_intensity": 0, "raman_active": true, "kinetic_energy": "O 62%, N 37%", "motion": "bends NO₃ groups"}, {"frequency_cm-1": 796, "symmetry": "B2 (∥ b)", "relative_intensity": 0, "raman_active": true, "kinetic_energy": "O 63%, N 36%", "motion": "bends NO₃ groups"}, {"frequency_cm-1": 1062, "symmetry": "B2 (∥ b)", "relative_intensity": 0, "raman_active": true, "kinetic_energy": "O 97%", "motion": "stretches N–O symmetrically"}, {"frequency_cm-1": 1063, "symmetry": "A1 (∥ c)", "relative_intensity": 0, "raman_active": true, "kinetic_energy": "O 97%", "motion": "stretches N–O symmetrically"}, {"frequency_cm-1": 1065, "symmetry": "A1 (∥ c)", "relative_intensity": 0, "raman_active": true, "kinetic_energy": "O 97%", "motion": "stretches N–O symmetrically"}, {"frequency_cm-1": 1065, "symmetry": "B2 (∥ b)", "relative_intensity": 0, "raman_active": true, "kinetic_energy": "O 97%", "motion": "stretches N–O symmetrically"}, {"frequency_cm-1": 1068, "symmetry": "B1 (∥ a)", "relative_intensity": 0, "raman_active": true, "kinetic_energy": "O 98%", "motion": "stretches N–O symmetrically"}, {"frequency_cm-1": 1069, "symmetry": "B2 (∥ b)", "relative_intensity": 1, "raman_active": true, "kinetic_energy": "O 98%", "motion": "stretches N–O symmetrically"}, {"frequency_cm-1": 1071, "symmetry": "A2", "relative_intensity": null, "raman_active": true, "kinetic_energy": "O 97%", "motion": "stretches N–O symmetrically"}, {"frequency_cm-1": 1072, "symmetry": "A1 (∥ c)", "relative_intensity": 0, "raman_active": true, "kinetic_energy": "O 97%", "motion": "stretches N–O symmetrically"}, {"frequency_cm-1": 1264, "symmetry": "B1 (∥ a)", "relative_intensity": 5, "raman_active": true, "kinetic_energy": "N 74%, O 26%", "motion": "stretches N–O antisymmetrically"}, {"frequency_cm-1": 1264, "symmetry": "A2", "relative_intensity": null, "raman_active": true, "kinetic_energy": "N 75%, O 25%", "motion": "stretches N–O antisymmetrically"}, {"frequency_cm-1": 1282, "symmetry": "B1 (∥ a)", "relative_intensity": 100, "raman_active": true, "kinetic_energy": "N 75%, O 25%", "motion": "stretches N–O antisymmetrically"}, {"frequency_cm-1": 1303, "symmetry": "A2", "relative_intensity": null, "raman_active": true, "kinetic_energy": "N 72%, O 28%", "motion": "stretches N–O antisymmetrically"}, {"frequency_cm-1": 1304, "symmetry": "A1 (∥ c)", "relative_intensity": 27, "raman_active": true, "kinetic_energy": "N 72%, O 28%", "motion": "stretches N–O antisymmetrically"}, {"frequency_cm-1": 1340, "symmetry": "B2 (∥ b)", "relative_intensity": 38, "raman_active": true, "kinetic_energy": "N 71%, O 29%", "motion": "stretches N–O antisymmetrically"}, {"frequency_cm-1": 1353, "symmetry": "B1 (∥ a)", "relative_intensity": 0, "raman_active": true, "kinetic_energy": "N 72%, O 28%", "motion": "stretches N–O antisymmetrically"}, {"frequency_cm-1": 1366, "symmetry": "A2", "relative_intensity": null, "raman_active": true, "kinetic_energy": "N 73%, O 27%", "motion": "stretches N–O antisymmetrically"}, {"frequency_cm-1": 1456, "symmetry": "A2", "relative_intensity": null, "raman_active": true, "kinetic_energy": "N 69%, O 31%", "motion": "stretches N–O antisymmetrically"}, {"frequency_cm-1": 1457, "symmetry": "A1 (∥ c)", "relative_intensity": 44, "raman_active": true, "kinetic_energy": "N 69%, O 31%", "motion": "stretches N–O antisymmetrically"}, {"frequency_cm-1": 1484, "symmetry": "B1 (∥ a)", "relative_intensity": 0, "raman_active": true, "kinetic_energy": "N 69%, O 31%", "motion": "stretches N–O antisymmetrically"}, {"frequency_cm-1": 1486, "symmetry": "B2 (∥ b)", "relative_intensity": 1, "raman_active": true, "kinetic_energy": "N 68%, O 32%", "motion": "stretches N–O antisymmetrically"}, {"frequency_cm-1": 1498, "symmetry": "A1 (∥ c)", "relative_intensity": 4, "raman_active": true, "kinetic_energy": "N 66%, O 34%", "motion": "stretches N–O antisymmetrically"}, {"frequency_cm-1": 1506, "symmetry": "B2 (∥ b)", "relative_intensity": 7, "raman_active": true, "kinetic_energy": "N 66%, O 34%", "motion": "stretches N–O antisymmetrically"}, {"frequency_cm-1": 1526, "symmetry": "A1 (∥ c)", "relative_intensity": 3, "raman_active": true, "kinetic_energy": "N 65%, O 35%", "motion": "stretches N–O antisymmetrically"}, {"frequency_cm-1": 1528, "symmetry": "B2 (∥ b)", "relative_intensity": 10, "raman_active": true, "kinetic_energy": "N 65%, O 35%", "motion": "stretches N–O antisymmetrically"}]}, "ground_state": {"method": "r²SCAN", "program": "dft", "energy_above_hull_meV_per_atom": 0, "magnetic_order": "antiferromagnetic"}, "notes_on_the_results": {"notes": ["The Born charges, as means over directions and each element's atoms, are 2.14 for Cu, 2.09 for N and −1.05 for O. A line's dipole needn't follow from the mean Born charges, since their principal values run from 1.69 to 2.54 for Cu, from 0.28 to 4.23 for N and from −2.75 to −0.23 for O.", "The remaining notes are on the crystal's structure and ground state.", "Without a U, the gap in r²SCAN of a compound with moments on an open d shell can be several times too narrow."]}, "run_times": {"this_property": ["r²SCAN finite-difference Γ-point phonons with their ground state (36 atoms, 48 k-points, spin-polarised): 40 min on 16 vCPUs (AMD EPYC).", "r²SCAN single point with Berry-phase polarisation, 59 runs (36 atoms, 160 k-points, spin-polarised): 81 s to 2.2 min each on 16 vCPUs (AMD EPYC), summing to 1.9 h.", "HSE06 single point (36 atoms, 24 k-points, spin-polarised): 3.1 min on 16 vCPUs (AMD EPYC).", "HSE06 DFPT permittivity and Born charges with their ground state (36 atoms, 24 k-points, further k-points of its own for the field's response, spin-polarised): 15 min on 32 vCPUs (AMD EPYC).", "Together these used 49 vCPU-hours."]}}